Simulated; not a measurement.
{"film": "amorphous In–Ga–Zn oxide (In:Ga:Zn = 4:2:3)", "defect": "one H in an oxygen vacancy", "method": "Plane-wave PAW DFT in VASP 6.6.1, with the potentials In_d, Ga_d_GW, Zn, O and H, at 450 eV, in a periodic amorphous cell of about 72 metal atoms, made self-consistent at the one k-point (¼, ¼, ¼). Each run begins with a rough one in PBEsol, which in a charged cell gives a BRMIX warning, as it starts from neutral atoms. Every run is a single point at a structure that r²SCAN relaxed in our DFT code, in a cell that a learned potential had quenched. A defect's structure is a minimum from a search about one site. It needn't be the lowest there, nor its charge the stable one. The cell has one defect for about 100 O, and a uniform background cancels any charge. Its O are matched to the perfect film's by the least movement, which also names any vacant site, and a distance from the defect is from the nearest of that site and its H. r²SCAN and LAK are meta-GGAs, and HSE06 is a screened hybrid. A shift is a core electron's binding energy, as XPS sees it, less its element's mean in the perfect cell. An initial-state shift has no hole, and is that of the depth of r²SCAN's 1s level, for the metals too. A shift with the hole comes from the cost in total energy of taking an electron from one atom's O 1s, In 3d, Ga 2p or Zn 2p shell and out of the cell, while the valence electrons relax, without spin, and the atoms and the other core electrons are held. That cost less the 1s level's depth is set against its mean over eight O, or two atoms of that metal, drawn at random from the perfect cell, and the difference is added to the initial-state shift. A defect's cell is aligned with the perfect one on the levels of the half of the atoms that lie furthest from the defect. The atoms described are any hydroxyl's O, the nearest metal to any H on metal and, where electrons are trapped, the nearby metal or pair of metals whose spheres gain most s electrons in r²SCAN. Beside an H, those must also match the metals that hold the electrons in our DFT code. If that leaves no O or no metal, the most changed one is added, which is that within 4 Å whose 1s level the defect moves most, up or down. In, Ga and Zn count as bonded to O within 2.65, 2.35 and 2.5 Å, and to H within 2.45, 2.2 and 2.25, and H to O within 1.3.", "film's_making": "The film is modelled by 6 cubic, periodic and stoichiometric cells of 168 atoms, with no surface and no hydrogen of their own. A learned potential cooled each from a melt, at 10 K/ps from 1,900 to 700 K, at no pressure. 2 more of this film's cells were dropped for beginning to crystallise. r²SCAN relaxed the cells to zero pressure, though a cube keeps a shear stress of about 1 GPa, and aged them: it put a vacancy (neutral, and +2) or a proton at each O, or a hydride beside each metal atom, relaxed, undid that and relaxed again, and kept any form that was over 0.04 eV lower with no O–O or metal–metal bond. A wider search can still find lower ones. A sputtered or ALD film isn't made so, and its structure may differ.", "known_errors": "An initial-state shift can have the wrong sign beside a defect: in our first 450 or so defects, r²SCAN's hole added 0.4 to 1.0 eV at a hydroxyl, and took 0.3 to 1.0 eV from a metal with trapped electrons, 0.2 ± 0.1 from a hydride's metal and 0.1 ± 0.2 from an O beside a vacancy. Beside a charged defect that was alone, with no free carriers, the shifts would be roughly 0.2 eV higher for each positive charge and lower for each negative one, which can be 100% of them, and that isn't added. The few drawn atoms leave the zero of the shifts with a hole unsure by about 0.04 eV, or 8% of a shift of 0.5 eV. In five defects' cells, a cutoff of 600 eV or four k-points moved r²SCAN's shifts by at most 0.01 eV, or 2% of their mean size. Between gases, such shifts were within about 5% of those of PySCF with all electrons, though each metal had only two or three gases. No larger cell was tried, and no second code has repeated a film.", "lab_check": "Against hydroxyls' measured O 1s shifts in eight crystalline hydroxides and oxyhydroxides, r²SCAN's were 14% (0.16 eV) off on average, mostly too small, which passes our bar of 25%. LAK's and HSE06's were 12% off. In amorphous InGaZnO₄, ZnGa₂O₄ and ZnAl₂O₄, seven separations of O 1s from a metal's line, less the same in that metal's own oxide, were 92% (0.23 eV) off in r²SCAN, which misses that bar, though the sources themselves scatter by 0.1 to 0.3 eV. The shifts of metal–metal bonds in GaSe and InSe had the right sign and were 33% too small, but are too few for a test. No shift at a vacancy or a hydride was checked.", "series": "XPS shifts: single H atoms in oxygen vacancies in amorphous In–Ga–Zn oxide (In:Ga:Zn = 4:2:3)", "cell": {"name": "cell 6, site 136", "atoms_with_no_defect": "In32 Ga16 Zn24 O96", "side_Å": 13.03, "film's_density_g/cm³": 6.04}, "charge": "−1", "hydrogen_is": "H on metal", "metals_about_the_vacant_site_in_the_perfect_film": "InGaZn", "atoms_within_4_Å_of_the_defect_or_described_below,_by_their_numbers_in_this_cell,_xyz_in_Å": "the vacant site: 0.46 -0.13 1.46; H 167: 0.00 0.00 0.00; Ga 44: -0.91 0.20 1.60; Zn 71: 0.85 -1.38 -0.28; In 0: 1.51 0.33 2.81; O 106: 1.82 1.64 -0.52; O 94: 0.33 -1.24 -2.19; O 115: -2.12 -1.05 0.92; O 142: -1.50 1.91 0.95; In 13: 0.82 1.04 -2.30; O 113: 0.22 -2.88 0.81; In 31: 0.30 2.85 0.32; O 109: 2.52 -1.70 2.92; O 112: -0.61 2.50 -1.62; Zn 50: -1.50 -0.83 -2.56; O 140: 3.24 1.22 2.00; O 91: -2.12 0.52 3.18; O 79: 2.80 -1.54 -0.34; Zn 60: 1.26 -3.12 2.57; O 120: -2.82 0.36 -1.71; O 162: 0.46 2.06 4.19; In 19: -1.78 -2.94 1.67; In 22: -2.66 2.44 -1.15; In 28: 3.77 1.20 -0.07; O 138: 2.53 0.36 4.70; In 8: 4.00 -1.81 1.35; In 29: -3.86 -0.71 -0.24", "about_this_form": ["In r²SCAN this form's highest filled level lies over the conduction edge or within 0.3 eV of it, so in a larger cell the band may take its electrons.", "Its H is bonded as at charge +1, and metals nearby trap the two further electrons. Except in Ga-rich films with no In, such forms nearly always lie over their site's form at +1 in HSE06, even with the Fermi level at the conduction edge."], "atoms": [{"line": "O 1s of atom 91", "is": "the most changed O within 4 Å", "neighbours_(and_how_many_O_each_metal_has)": "Zn at 1.96 Å (4 O), Ga at 2.02 Å (3 O), Zn at 2.06 Å (4 O), In at 2.09 Å (6 O)", "from_the_defect_Å": 3.17, "in_the_perfect_film": "Ga at 1.86 Å (4 O), Zn at 1.99 Å (4 O), In at 2.12 Å (6 O), Zn at 2.13 Å (4 O)", "moved_from_there_Å": 0.08, "initial-state_shift_in_r²SCAN_eV": 0.0, "of_which_the_change_from_the_perfect_film_eV": -0.47, "shift_with_the_hole_eV": {"r²SCAN": -0.14, "LAK": -0.19, "HSE06": -0.17}}, {"line": "Zn 2p of atom 71", "is": "the nearest metal to an H on metal", "neighbours": "O at 1.96, 1.96 and 1.98 Å; H at 1.65 Å; nearest metal Ga at 3.03 Å", "from_the_defect_Å": 1.65, "in_the_perfect_film": "O at 1.95, 1.96, 1.97 and 2.01 Å; nearest metal Zn at 3.16 Å", "moved_from_there_Å": 0.22, "initial-state_shift_in_r²SCAN_eV": 0.14, "of_which_the_change_from_the_perfect_film_eV": 0.53, "shift_with_the_hole_eV": {"r²SCAN": -0.19, "LAK": -0.23, "HSE06": -0.23}}, {"line": "In 3d of atom 0", "is": "a metal with a share of the trapped electrons", "neighbours": "O at 2.11, 2.15, 2.27 and 2.45 Å; nearest metal Ga at 2.71 Å", "from_the_defect_Å": 1.77, "in_the_perfect_film": "O at 2.04, 2.06, 2.15, 2.17 and 2.17 Å; nearest metal Ga at 2.87 Å", "moved_from_there_Å": 0.37, "s_electrons_gained_in_r²SCAN": 0.15, "initial-state_shift_in_r²SCAN_eV": 0.07, "of_which_the_change_from_the_perfect_film_eV": 0.27, "shift_with_the_hole_eV": {"r²SCAN": -0.41, "LAK": -0.41, "HSE06": -0.46}}], "other_atoms_within_4_Å": {"columns": "the atom (and its neighbours), its distance from the defect in Å, its initial-state shift in r²SCAN, and the change in that from the perfect film, in eV", "rows": ["Ga 44 (3 O and 1 H, was 4 O) 1.42 0.23 0.16", "O 106 (In3) 2.50 -0.10 -0.05", "O 94 (In2Zn2) 2.54 -0.06 -0.11", "O 115 (In2Ga) 2.54 -0.22 -0.34", "O 142 (In2GaZn) 2.61 0.24 -0.27", "In 13 (6 O) 2.65 -0.11 0.29", "O 113 (InZn3) 2.84 -0.04 0.11", "In 31 (5 O) 2.88 0.08 -0.17", "O 109 (In3Zn) 2.97 0.15 -0.18", "O 112 (In4) 3.04 -0.53 0.03", "Zn 50 (4 O) 3.08 0.41 0.05", "O 140 (In2Zn) 3.14 -0.41 -0.05", "O 79 (InGaZn) 3.22 -0.10 0.12", "Zn 60 (4 O) 3.29 0.12 -0.05", "O 120 (In2Zn2) 3.32 0.24 0.09", "O 162 (In2Ga2, was In2Ga) 3.50 -0.12 -0.18", "In 19 (5 O) 3.60 -0.22 -0.04", "In 22 (6 O) 3.79 -0.07 0.10", "In 28 (5 O) 3.88 0.17 -0.01", "O 138 (In2Ga) 3.88 -0.23 -0.03", "In 8 (5 O) 3.92 -0.09 0.03", "In 29 (5 O) 3.93 0.21 0.01"]}, "initial-state_shifts_in_r²SCAN_of_the_cell's_95_O": {"mean_change_from_the_perfect_film_of_the_13_within_4_Å_eV": -0.1, "greatest_eV": {"here": 0.73, "at_the_same_sites_in_the_perfect_film": 0.78}, "number_over_+0.8_eV": {"here": 0, "at_the_same_sites_in_the_perfect_film": 0}}, "rough_addition_to_the_shifts_beside_the_defect_if_it_were_alone,_with_no_background_or_free_carriers,_as_a_point_charge_in_the_film's_calculated_static_permittivity_eV": -0.2, "mean_seconds_for_one_hole_on_16_vCPUs,_with_the_last_two_starting_from_r²SCAN's_orbitals": {"the start in PBEsol": 235, "r²SCAN": 362, "LAK": 459, "HSE06": 2630}, "run_times": ["r²SCAN ground state, with core levels and field gradients, in VASP, 2 runs (168 atoms): 496 to 640 s each on 16 vCPUs (AMD EPYC, Intel Xeon).", "single points with a core hole in r²SCAN, then LAK, then HSE06, in VASP, 3 runs (168 atoms): 3,078 to 4,424 s each on 16 vCPUs (AMD EPYC, Intel Xeon).", "LAK ground state, with core levels and field gradients, in VASP (168 atoms): 762 s on 16 vCPUs (Intel Xeon).", "HSE06 ground state, with core levels and field gradients, in VASP (168 atoms): 4,229 s on 16 vCPUs (AMD EPYC)."]}